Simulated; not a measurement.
{"formula": "Y2Co2Ru", "space_group": "C2/c", "property": "orbital make-up of the electronic states", "method": {"name": "r²SCAN, with Löwdin's projections of the states", "program": "our DFT code", "known_error": "In our tests on 61 crystals, our DFT code and VASP agreed within 0.05 eV on a centre and 1 point on a share nine times in ten, but another choice of orbitals often changes a share by 10 to 60% of itself, and typically moves a centre by 0.1 eV, or by 0.3 for an early metal's d and 0.7 for a metal's p."}, "notes": ["Our DFT code projects the states on free atoms' orbitals, made orthogonal by Löwdin's method, and our own script averages over energy, so counts and shares are approximate.", "A shell's centre is the mean energy of the middle 80% of its filled states, over all its element's atoms, and its marks are the means around their 10% and 90% points. Its count includes its share of the bonds, so a formally empty shell has one too.", "Energies are from the Fermi level, and states are counted down to −12 eV, or −17 for Y 4d. A shell may have gaps between its marks, so its centre is a mean and needn't be a level. Weight in a distant band can pull a mark far out, and the centre too.", "Densities of states are of both spins, and are converged to about 5%, except beside narrow peaks and in dips. Those at the Fermi level are averaged over about 0.1 eV, so beside a steep edge they take in its tail.", "The rest of the states lies in shells that aren't named, such as most elements' outer s, or in no orbital, as between the atoms. Most metals' empty p shells aren't projected on, so their neighbours' counts and shares take in part of that weight.", "The d shell of Y is wide enough to take in part of the neighbours' states, so its weight in the filled states and at the Fermi level can be too high.", "The remaining notes are on the crystal's structure and ground state.", "r²SCAN puts the magnetic metals Cr, Fe and Co too low in energy beside many of their compounds, so one that has been made can seem unstable, most of all where that element is among its competing phases.", "r²SCAN can give a metal moments that are too large, or that the real one lacks, and can choose the wrong order."], "caution": "The crystal's structure or ground state is in some doubt; see the notes after the results.", "values": {"filled_shells": {"Y 4d": {"electrons_per_atom": 2.1, "centre_eV": -2.18, "lower_mark_eV": -4.0, "upper_mark_eV": -0.5}, "Co 3d": {"electrons_per_atom": 7.8, "centre_eV": -2.28, "lower_mark_eV": -3.7, "upper_mark_eV": -0.8}, "Ru 4d": {"electrons_per_atom": 7.5, "centre_eV": -2.33, "lower_mark_eV": -3.9, "upper_mark_eV": -0.8}}, "states_at_the_fermi_level_per_eV_per_atom": 0.51, "mean_states_per_eV_per_atom_in_ranges_from_the_fermi_level": {"−1.5 to 0 eV": 1.18, "−0.3 to 0 eV": 0.59, "0 to 0.3 eV": 0.54, "0 to 1.5 eV": 1.0}, "shares_at_the_fermi_level_percent": {"Co 3d": 38, "Y 4d": 29, "Ru 4d": 18, "the rest": 15}, "states_at_the_fermi_level_per_eV_per_atom_of_its_element": {"Y 4d": 0.37, "Co 3d": 0.49, "Ru 4d": 0.46}}, "structure": {"cell": {"a": 8.904, "b": 5.547, "c": 7.654, "beta": 102.45}, "sites": [["Y", "8f", 0.152, 0.1227, 0.1528], ["Co", "8f", 0.1335, 0.3662, 0.5013], ["Ru", "4e", 0, 0.6198, 0.25]], "relaxed_in": "r²SCAN", "starting_structure": "a calculated one from the Alexandria database"}, "ground_state": {"method": "r²SCAN", "program": "our DFT code", "energy_above_hull_meV_per_atom": 64, "magnetic_order": "ferromagnetic"}, "notes_on_the_results": {"notes": ["Within 1.5 eV of the Fermi level the density of states, per eV and atom and averaged over about 0.1 eV, is highest (1.76) at −1.10 eV. Within 1.5 eV of the Fermi level it is lowest (0.51) at the Fermi level.", "The remaining notes are on the crystal's structure and ground state.", "The ground state leaves out spin–orbit coupling, which is strong on Ru, and can change or remove the moments, and with them the order and any gap."]}, "run_times": {"this_property": ["Our DFT code, r²SCAN single point with density of states (10 atoms, 320 k-points, 1,764-point k-mesh for the density of states, spin-polarised): 98 s on 16 vCPUs (AMD EPYC)."]}}